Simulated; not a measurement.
{"formula": "Rb2H7P3O9", "space_group": "P-1", "property": "Bader charges", "method": {"name": "r²SCAN, with Bader's analysis of the density", "program": "our DFT code", "known_error": "In our tests on over 100 crystals, our DFT code's and VASP's mean charges of an element differed by 0.01 e in the median, and by about 0.3 e at most, in perchlorates, where our DFT code's match a calculation with all the electrons."}, "notes": ["Sites are numbered by element in the order of the structure's list, and are given only where an element's atoms differ by 0.05 e or more.", "A Bader charge is not an oxidation state: in a salt it's usually smaller, and in an alloy it also counts how the atoms share the space.", "Our own script averages the atoms' charges, and gives any maximum of the density on a bond between two like atoms of a non-metal or metalloid to those atoms.", "The remaining notes are on the crystal's structure and ground state.", "The gap in r²SCAN is typically 20 to 30% too narrow, by our tests."], "values": {"mean_charges_e": {"Rb": 0.91, "H": 0.13, "P": 3.66, "O": -1.52}, "charges_of_unlike_sites_e": {"H1": -0.6, "H2": 0.66, "H3": 0.67, "H4": 0.67, "H5": -0.58, "H6": -0.58, "H7": 0.67, "O1": -1.55, "O2": -1.56, "O3": -1.48, "O4": -1.56, "O5": -1.57, "O6": -1.49, "O7": -1.53, "O8": -1.49, "O9": -1.49}, "mean_basin_volumes_Å3": {"Rb": 27.2, "H": 5.6, "P": 3.8, "O": 19.2}}, "structure": {"cell": {"a": 7.783, "b": 8.731, "c": 9.32, "alpha": 79.57, "beta": 67.25, "gamma": 88.53}, "sites": [["Rb", "2i", 0.0921, 0.0772, 0.1504], ["Rb", "2i", 0.1951, 0.5935, 0.0966], ["H", "2i", 0.148, 0.5952, 0.5001], ["H", "2i", 0.2466, 0.9119, 0.4248], ["H", "2i", 0.1978, 0.2552, 0.6353], ["H", "2i", 0.347, 0.2856, 0.2635], ["H", "2i", 0.4264, 0.5065, 0.664], ["H", "2i", 0.4296, 0.9068, 0.622], ["H", "2i", 0.4568, 0.8265, 0.2208], ["P", "2i", 0.0306, 0.7217, 0.512], ["P", "2i", 0.3525, 0.359, 0.7527], ["P", "2i", 0.4448, 0.8955, 0.7684], ["O", "2i", 0.0044, 0.2414, 0.6389], ["O", "2i", 0.1347, 0.3172, 0.3333], ["O", "2i", 0.1472, 0.8595, 0.5268], ["O", "2i", 0.1799, 0.3721, 0.893], ["O", "2i", 0.2577, 0.9048, 0.8961], ["O", "2i", 0.3289, 0.2612, 0.6363], ["O", "2i", 0.4027, 0.9849, 0.2536], ["O", "2i", 0.4831, 0.2738, 0.1993], ["O", "2i", 0.4823, 0.7126, 0.206]], "relaxed_in": "r²SCAN", "starting_structure": "a measured one from the Crystallography Open Database"}, "ground_state": {"method": "r²SCAN", "program": "our DFT code", "energy_above_hull_meV_per_atom": 19, "magnetic_order": "none"}, "notes_on_the_results": {"notes": ["The basins leave out 3% of the cell, where the density is under 0.001 electrons per bohr³."]}, "run_times": {"this_property": ["Our DFT code, r²SCAN single point with Bader charges (42 atoms, 80 k-points): 26 s on 16 vCPUs (AMD EPYC)."]}}